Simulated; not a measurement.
{"formula": "Li3(N2H4)(BH4)3", "space_group": "P2_1", "property": "electronic permittivity and Born charges", "method": {"name": "HSE06 perturbation theory, with the ions held, on the structure from r²SCAN", "program": "dft", "known_error": "In our tests of HSE06 on 19 crystals without moments, the electronic permittivity was typically 2% from the measured one, and at worst 35% too low, but no tested crystal was molecular or hydrogen-bonded."}, "notes": ["The indices and the reflectance, at normal incidence, hold well below the gap and above the vibrations, and the polarisability is by Clausius and Mossotti's relation. A single permittivity is a mean over directions, and the single index and the reflectance follow from the mean electronic permittivity. The principal indices are listed lowest first, and the birefringence is their spread.", "Tensors have x along a and y in the plane of a and b, and a Born tensor is that of the atom at its site's listed position, with a row for each direction of the field. An element's sites are numbered in the structure's order.", "The remaining notes are on the crystal's structure and ground state.", "The gap in r²SCAN is typically 20 to 30% too narrow, by our tests."], "caution": "Some of these results are doubtful; see the notes after them.", "values": {"electronic_permittivity": 2.39, "refractive_index": 1.55, "principal_refractive_indices": [1.536, 1.55, 1.556], "birefringence": 0.02, "reflectance_below_the_gap": 0.046, "electronic_polarisability_Å3_per_formula_unit": 14.9, "electronic_permittivity_tensor": [[2.41, 0, -0.01], [0, 2.36, 0], [-0.01, 0, 2.41]], "born_charges_e": [{"site": "Li1", "mean": 1.03, "tensor": [[1.08, 0.04, 0], [0, 1.01, 0.07], [0.03, 0.09, 0.98]]}, {"site": "Li2", "mean": 1.02, "tensor": [[0.94, 0.08, 0.03], [0.14, 1.04, -0.05], [0.03, -0.06, 1.07]]}, {"site": "Li3", "mean": 0.99, "tensor": [[1.08, -0.02, 0.04], [-0.04, 0.91, 0.06], [0.03, 0.1, 0.99]]}, {"site": "B1", "mean": 0.15, "tensor": [[0.23, -0.05, 0], [-0.11, 0.13, 0], [-0.06, -0.03, 0.08]]}, {"site": "B2", "mean": 0.14, "tensor": [[0.17, 0.01, 0], [-0.01, 0.11, -0.04], [-0.01, -0.03, 0.14]]}, {"site": "B3", "mean": 0.16, "tensor": [[0.2, 0.02, 0.05], [0, 0.16, -0.01], [0.07, -0.02, 0.13]]}, {"site": "N1", "mean": -0.49, "tensor": [[-0.37, -0.14, -0.14], [0.08, -0.55, 0.14], [-0.01, 0.16, -0.55]]}, {"site": "N2", "mean": -0.46, "tensor": [[-0.48, 0, -0.12], [-0.2, -0.41, 0], [-0.1, -0.06, -0.48]]}, {"site": "H1", "mean": -0.28, "tensor": [[-0.48, 0.1, -0.06], [0.11, -0.16, 0.01], [-0.08, 0.02, -0.2]]}, {"site": "H2", "mean": -0.33, "tensor": [[-0.52, -0.07, 0.17], [-0.1, -0.19, 0.07], [0.19, 0.05, -0.28]]}, {"site": "H3", "mean": -0.3, "tensor": [[-0.17, 0, -0.02], [0.01, -0.21, -0.09], [-0.01, -0.08, -0.52]]}, {"site": "H4", "mean": -0.26, "tensor": [[-0.13, -0.01, -0.05], [-0.02, -0.3, -0.17], [-0.04, -0.17, -0.35]]}, {"site": "H5", "mean": -0.31, "tensor": [[-0.24, -0.01, 0.08], [-0.01, -0.17, 0.08], [0.1, 0.12, -0.51]]}, {"site": "H6", "mean": 0.24, "tensor": [[0.22, -0.02, 0.15], [0.04, 0.22, -0.07], [0.12, -0.09, 0.29]]}, {"site": "H7", "mean": -0.27, "tensor": [[-0.26, -0.18, -0.01], [-0.16, -0.36, -0.02], [-0.01, -0.03, -0.19]]}, {"site": "H8", "mean": -0.33, "tensor": [[-0.27, 0.13, -0.12], [0.15, -0.44, 0.09], [-0.1, 0.09, -0.27]]}, {"site": "H9", "mean": -0.3, "tensor": [[-0.3, 0.2, -0.08], [0.18, -0.32, 0.06], [-0.08, 0.08, -0.28]]}, {"site": "H10", "mean": -0.31, "tensor": [[-0.42, -0.13, 0.13], [-0.12, -0.3, 0.06], [0.11, 0.06, -0.21]]}, {"site": "H11", "mean": -0.32, "tensor": [[-0.28, 0.14, -0.05], [0.12, -0.42, 0.15], [-0.06, 0.14, -0.25]]}, {"site": "H12", "mean": 0.31, "tensor": [[0.17, 0.04, 0.01], [0.04, 0.32, -0.05], [0.02, 0.04, 0.45]]}, {"site": "H13", "mean": -0.3, "tensor": [[-0.27, 0.08, 0.12], [0.07, -0.3, -0.18], [0.08, -0.17, -0.33]]}, {"site": "H14", "mean": 0.3, "tensor": [[0.26, 0.07, 0], [0.04, 0.2, -0.01], [-0.1, -0.06, 0.43]]}, {"site": "H15", "mean": 0.24, "tensor": [[0.28, 0.02, 0.06], [-0.04, 0.21, -0.02], [0.07, 0, 0.22]]}, {"site": "H16", "mean": -0.32, "tensor": [[-0.43, -0.04, -0.18], [-0.04, -0.18, -0.07], [-0.17, -0.07, -0.36]]}]}, "structure": {"cell": {"a": 7.466, "b": 6.889, "c": 7.644, "beta": 92.42}, "sites": [["Li", "2a", 0.0859, 0, 0.3126], ["Li", "2a", 0.2965, 0.4988, 0.2072], ["Li", "2a", 0.3015, 0.2614, 0.7359], ["B", "2a", 0.1191, 0.3188, 0.4322], ["B", "2a", 0.1425, 0.471, 0.9206], ["B", "2a", 0.3855, 0.8592, 0.2595], ["N", "2a", 0.3001, 0.9724, 0.8049], ["N", "2a", 0.4538, 0.8698, 0.7402], ["H", "2a", 0.0085, 0.9045, 0.0859], ["H", "2a", 0.0299, 0.829, 0.5098], ["H", "2a", 0.1004, 0.2897, 0.2745], ["H", "2a", 0.148, 0.6114, 0.0161], ["H", "2a", 0.1881, 0.5246, 0.7761], ["H", "2a", 0.1863, 0.8953, 0.7751], ["H", "2a", 0.2044, 0.4662, 0.4595], ["H", "2a", 0.1994, 0.1799, 0.4984], ["H", "2a", 0.2434, 0.343, 0.9755], ["H", "2a", 0.2704, 0.7711, 0.3363], ["H", "2a", 0.3241, 1.0073, 0.1942], ["H", "2a", 0.3149, 0.9682, 0.9379], ["H", "2a", 0.4424, 0.7576, 0.1434], ["H", "2a", 0.4392, 0.8718, 0.6072], ["H", "2a", 0.4469, 0.7268, 0.7739], ["H", "2a", 0.5052, 0.9047, 0.365]], "relaxed_in": "r²SCAN", "starting_structure": "a measured one from the Crystallography Open Database"}, "ground_state": {"method": "r²SCAN", "program": "dft", "energy_above_hull_meV_per_atom": 94, "magnetic_order": "none"}, "notes_on_the_results": {"notes": ["The structure's stability wasn't tested in HSE06. In r²SCAN a vibration at Γ is imaginary, at 66i cm⁻¹.", "The remaining notes are on the crystal's structure and ground state.", "Its volume ends 6% smaller than in the measured structure from which it began, which is beyond the usual error."]}, "run_times": {"this_property": ["HSE06 single point (48 atoms, 8 k-points): 27 s on 16 vCPUs (Intel Xeon).", "HSE06 DFPT permittivity and Born charges with their ground state (48 atoms, 8 k-points, further k-points of its own for the field's response): 53 s on 16 vCPUs (AMD EPYC).", "Together these used 21 vCPU-minutes."]}}